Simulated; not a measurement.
{"series": "Core levels after adsorption of GaCl3 on hydroxylated amorphous oxides", "what_changes": "the oxide", "about": "These values are gathered from the members' own records, and the series may have further members that aren't given here. A pair of members is compared in the methods that have both. The methods disagree on it if two put it in opposite orders, each by more than any stated margin, and it's otherwise too close to tell if one is within that margin. Signs are counted likewise. A percentage is null where the mean size is within the margin. Agreement between methods doesn't show that they're right.", "quantities": [{"quantity": "Ga 2p3/2 binding energy from the clean face's vacuum level, in eV", "methods_and_checks": ["Plane-wave PAW DFT in VASP 6.6.1, as the difference of total energies with and without a core hole, corrected on a surface for the hole's periodic images. Each functional takes the same structure, which r²SCAN+rVV10 in our DFT code relaxed, mostly from a learned potential's proposal. Each element's binding energies are tied to one measured line, so the functionals' agreement on their size shows little, and it's their changes between members that test them. The runs have a frozen core, and on our test molecules r²SCAN's 2p shifts of Al, Si, P and S were on average 6 to 7% larger than all-electron PySCF's, by up to 0.6 eV, and some metals' were off by as large a share or more. A small shift whose initial- and final-state parts nearly cancel can be off by a larger one. A member with unlike atoms of an element gives the sort that its note names. Unless the quantity names an element, that atom can be of another element from one member to the next, as the one that binds comes first. Outside metals each face has its own zero, its vacuum level, so a change of binding energy between faces includes that of their potentials, and spectra wouldn't show it as it stands. Members can differ in their site and coverage, and their own records have the known errors."], "members": [{"member": "amorphous Al₂O₃ with 7.2 OH per nm²", "note": "2p3/2 of Ga in GaCl3, bonded to 3 Cl, and to O of the surface; its sort is unchecked against measurements", "r²SCAN": 1123.59, "HSE06": 1123.67, "PBEsol": 1123.32}, {"member": "amorphous SiO₂ with 4.1 OH per nm²", "note": "2p3/2 of Ga in GaCl3, bonded to 3 Cl, and to O of the surface; its sort is unchecked against measurements", "r²SCAN": 1124.38, "HSE06": 1124.47, "PBEsol": 1124.12}, {"member": "amorphous InGaZnO₄ with 6.9 OH per nm²", "note": "2p3/2 of Ga in GaCl3, bonded to 3 Cl, and to O of the surface; its sort is unchecked against measurements", "r²SCAN": 1123.71, "HSE06": 1123.85, "PBEsol": 1123.39}, {"member": "amorphous HfO₂ with 6.7 OH per nm²", "note": "2p3/2 of Ga in GaCl3, bonded to 3 Cl, and to O of the surface; its sort is unchecked against measurements", "r²SCAN": 1123.14, "HSE06": 1123.24, "PBEsol": 1122.88}], "agreement": {"margin": 0.1, "all methods": {"on_each_member's_sign": {"agree": 4, "disagree": 0}, "on_each_pair's_order": {"agree": 5, "disagree": 0, "too_close_to_tell": 1}}, "HSE06 against r²SCAN": {"on_each_member's_sign": {"agree": 4, "disagree": 0}, "on_each_pair's_order": {"agree": 6, "disagree": 0}, "mean_difference": 0.102, "mean_absolute_difference_as_percent_of_the_mean_size": 0.0, "mean_absolute_difference_in_changes_between_members_as_percent_of_their_mean_size": 4.9}, "PBEsol against r²SCAN": {"on_each_member's_sign": {"agree": 4, "disagree": 0}, "on_each_pair's_order": {"agree": 5, "disagree": 0, "too_close_to_tell": 1}, "mean_difference": -0.278, "mean_absolute_difference_as_percent_of_the_mean_size": 0.0, "mean_absolute_difference_in_changes_between_members_as_percent_of_their_mean_size": 4.9}}}, {"quantity": "Cl 2p3/2 binding energy from the clean face's vacuum level, in eV", "methods_and_checks": ["Plane-wave PAW DFT in VASP 6.6.1, as the difference of total energies with and without a core hole, corrected on a surface for the hole's periodic images. Each functional takes the same structure, which r²SCAN+rVV10 in our DFT code relaxed, mostly from a learned potential's proposal. Each element's binding energies are tied to one measured line, so the functionals' agreement on their size shows little, and it's their changes between members that test them. The runs have a frozen core, and on our test molecules r²SCAN's 2p shifts of Al, Si, P and S were on average 6 to 7% larger than all-electron PySCF's, by up to 0.6 eV, and some metals' were off by as large a share or more. A small shift whose initial- and final-state parts nearly cancel can be off by a larger one. A member with unlike atoms of an element gives the sort that its note names. Unless the quantity names an element, that atom can be of another element from one member to the next, as the one that binds comes first. Outside metals each face has its own zero, its vacuum level, so a change of binding energy between faces includes that of their potentials, and spectra wouldn't show it as it stands. Members can differ in their site and coverage, and their own records have the known errors."], "members": [{"member": "amorphous Al₂O₃ with 7.2 OH per nm²", "note": "2p3/2 of Cl in GaCl3, bonded to Ga; its sort is unchecked against measurements", "r²SCAN": 204.25, "HSE06": 204.24, "PBEsol": 204.22}, {"member": "amorphous SiO₂ with 4.1 OH per nm²", "note": "2p3/2 of Cl in GaCl3, bonded to Ga; its sort is unchecked against measurements", "r²SCAN": 204.68, "HSE06": 204.68, "PBEsol": 204.67}, {"member": "amorphous InGaZnO₄ with 6.9 OH per nm²", "note": "2p3/2 of Cl in GaCl3, bonded to Ga; the mean of 1 at 204.16 and 2 at 204.40 in r²SCAN; its sort is unchecked against measurements", "r²SCAN": 204.32, "HSE06": 204.37, "PBEsol": 204.26}, {"member": "amorphous HfO₂ with 6.7 OH per nm²", "note": "2p3/2 of Cl in GaCl3, bonded to Ga, and to Hf of the surface; its sort is unchecked against measurements", "r²SCAN": 203.69, "HSE06": 203.7, "PBEsol": 203.65}], "agreement": {"margin": 0.1, "all methods": {"on_each_member's_sign": {"agree": 4, "disagree": 0}, "on_each_pair's_order": {"agree": 5, "disagree": 0, "too_close_to_tell": 1}}, "HSE06 against r²SCAN": {"on_each_member's_sign": {"agree": 4, "disagree": 0}, "on_each_pair's_order": {"agree": 5, "disagree": 0, "too_close_to_tell": 1}, "mean_difference": 0.0125, "mean_absolute_difference_as_percent_of_the_mean_size": 0.0, "mean_absolute_difference_in_changes_between_members_as_percent_of_their_mean_size": 6.2}, "PBEsol against r²SCAN": {"on_each_member's_sign": {"agree": 4, "disagree": 0}, "on_each_pair's_order": {"agree": 5, "disagree": 0, "too_close_to_tell": 1}, "mean_difference": -0.035, "mean_absolute_difference_as_percent_of_the_mean_size": 0.0, "mean_absolute_difference_in_changes_between_members_as_percent_of_their_mean_size": 5.3}}}, {"quantity": "shift from the substrate's own line, of a surface atom that the species has changed, in eV", "methods_and_checks": ["Plane-wave PAW DFT in VASP 6.6.1, as the difference of total energies with and without a core hole, corrected on a surface for the hole's periodic images. Each functional takes the same structure, which r²SCAN+rVV10 in our DFT code relaxed, mostly from a learned potential's proposal. Each element's binding energies are tied to one measured line, so the functionals' agreement on their size shows little, and it's their changes between members that test them. The runs have a frozen core, and on our test molecules r²SCAN's 2p shifts of Al, Si, P and S were on average 6 to 7% larger than all-electron PySCF's, by up to 0.6 eV, and some metals' were off by as large a share or more. A small shift whose initial- and final-state parts nearly cancel can be off by a larger one. A member with unlike atoms of an element gives the sort that its note names. Unless the quantity names an element, that atom can be of another element from one member to the next, as the one that binds comes first. Outside metals each face has its own zero, its vacuum level, so a change of binding energy between faces includes that of their potentials, and spectra wouldn't show it as it stands. Members can differ in their site and coverage, and their own records have the known errors."], "members": [{"member": "amorphous Al₂O₃ with 7.2 OH per nm²", "note": "1s of surface O bonded to H and Al, and to Ga of the species; its sort is unchecked against measurements", "r²SCAN": 2.05, "HSE06": 2.07, "PBEsol": 1.96}, {"member": "amorphous SiO₂ with 4.1 OH per nm²", "note": "1s of surface O bonded to H and Si, and to Ga of the species; its sort is unchecked against measurements", "r²SCAN": 0.81, "HSE06": 0.85, "PBEsol": 0.78}, {"member": "amorphous InGaZnO₄ with 6.9 OH per nm²", "note": "1s of surface O bonded to H and Ga, and to Ga of the species; its sort is unchecked against measurements", "r²SCAN": 3.07, "HSE06": 3.14, "PBEsol": 2.88}, {"member": "amorphous HfO₂ with 6.7 OH per nm²", "note": "4f7/2 of surface Hf bonded to 6 O, and to Cl of the species; its sort is unchecked against measurements", "r²SCAN": 0.3, "HSE06": 0.32, "PBEsol": 0.28}], "agreement": {"margin": 0.1, "all methods": {"on_each_member's_sign": {"agree": 4, "disagree": 0}, "on_each_pair's_order": {"agree": 6, "disagree": 0}}, "HSE06 against r²SCAN": {"on_each_member's_sign": {"agree": 4, "disagree": 0}, "on_each_pair's_order": {"agree": 6, "disagree": 0}, "mean_difference": 0.0375, "mean_absolute_difference_as_percent_of_the_mean_size": 2.4, "mean_absolute_difference_in_changes_between_members_as_percent_of_their_mean_size": 1.8}, "PBEsol against r²SCAN": {"on_each_member's_sign": {"agree": 4, "disagree": 0}, "on_each_pair's_order": {"agree": 6, "disagree": 0}, "mean_difference": -0.0825, "mean_absolute_difference_as_percent_of_the_mean_size": 5.3, "mean_absolute_difference_in_changes_between_members_as_percent_of_their_mean_size": 6.0}}}]}